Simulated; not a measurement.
{"formula": "CuC4N10H10Br2", "space_group": "P-1", "property": "a calculation that gave no result", "of": {"calculation": "magnetocrystalline anisotropy", "settings": {"functional": "r2SCAN", "self-consistent": false}}, "method": {"name": "magnetocrystalline anisotropy, for the crystal as relaxed in r²SCAN+rVV10", "program": "dft"}, "notes": ["The remaining notes are on the crystal's structure and ground state.", "r²SCAN binds monovalent Cu in halides too weakly against divalent Cu and the metal, by 0.3 to 0.5 eV for each Cu atom in our tests against measurement. So it makes the real CuCl, CuBr and CuI unstable, and halides with less Cu too stable.", "Without a U, the gap in r²SCAN+rVV10 of a compound with moments on an open d shell can be several times too narrow.", "r²SCAN+rVV10 can choose the wrong magnetic order, or give one to a crystal that really has none."], "caution": "The crystal's structure or ground state is in some doubt; see the notes after the results.", "structure": {"cell": {"a": 5.136, "b": 6.376, "c": 9.022, "alpha": 99.41, "beta": 102.87, "gamma": 90.81}, "sites": [["Cu", "1a", 0, 0, 0], ["C", "2i", 0.3174, 0.7432, 0.53], ["C", "2i", 0.4702, 0.7917, 0.1806], ["N", "2i", 0.1582, 0.8883, 0.299], ["N", "2i", 0.2355, 0.8898, 0.1686], ["N", "2i", 0.3438, 0.7942, 0.3831], ["N", "2i", 0.3868, 0.2327, 0.9308], ["N", "2i", 0.4562, 0.2695, 0.6823], ["H", "2i", 0.2378, 0.5793, 0.5122], ["H", "2i", 0.18, 0.8513, 0.5742], ["H", "2i", 0.2525, 0.3484, 0.918], ["H", "2i", 0.5144, 0.7587, 0.6081], ["H", "2i", 0.4928, 0.7444, 0.9611], ["Br", "2i", 0.0124, 0.6622, 0.8225]], "relaxed_in": "r²SCAN+rVV10", "starting_structure": "a measured one from the Crystallography Open Database"}, "ground_state": {"method": "r²SCAN+rVV10", "program": "dft", "energy_above_hull_meV_per_atom": 252, "magnetic_order": "ferromagnetic", "kind_of_order_is_decided_in_this_method": false}, "notes_on_the_results": {"notes": ["The anisotropy is not settled, since second variation couldn't be solved, and self-consistent runs alone aren't made for an order of so low a symmetry. The finest k-mesh has 36 points, with a smearing of 0.05 eV.", "The remaining notes are on the crystal's structure and ground state.", "The magnetic order is undecided, since the lowest states are too close to rank with confidence.", "The gap depends on the order: in r²SCAN+rVV10 and on the same k-points, another state, with opposed spins and no net moment, has a gap that is 0.08 eV wider."]}, "run_times": {"this_calculation": ["r²SCAN single point with force-theorem magnetic anisotropy, stopped by an error (27 atoms, 36 k-points, spin-polarised): 50 s on 16 vCPUs (Intel Xeon).", "r²SCAN single point (27 atoms, 36 k-points, spin-polarised): 17 s on 16 vCPUs (Intel Xeon).", "pymatgen, Ewald sums of magnetic dipoles: 1 s on 4 vCPUs (AMD EPYC).", "Together these used 18 vCPU-minutes."]}}